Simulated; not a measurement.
{"formula": "GeP2", "space_group": "Pbam", "property": "point defect", "of": {"defect": "C on P's site", "site": ["P", "4h", 0.0542, 0.8959, 0.5]}, "method": {"name": "r²SCAN+rVV10 supercell at one k-point, searched from several starting structures in PBEsol, corrected for its size, and set against HSE06's band edges", "program": "VASP 6.6.1, with our DFT code for the band edges and the permittivity, and pydefect 0.10.1 for the correction", "known_error": "Twenty-four acceptors' levels were 0.26 eV from measured ones on average, and mostly too deep; formation energies were 0.5 eV off for Schottky and Frenkel pairs, nearly all in halides, and a like calculation of neutral oxygen vacancies was 0.8 eV off."}, "notes": ["The remaining notes are on the crystal's structure and ground state.", "The gap in r²SCAN+rVV10 is typically 20 to 30% too narrow, by our tests."], "caution": "Some of these results are doubtful; see the notes after them.", "structure": {"cell": {"a": 10.056, "b": 14.477, "c": 3.504}, "sites": [["Ge", "4g", 0.0849, 0.1429, 0], ["Ge", "4h", 0.1978, 0.7686, 0.5], ["P", "4g", 0.1561, 0.2957, 0], ["P", "4g", 0.2242, 0.5486, 0], ["P", "4h", 0.0542, 0.8959, 0.5], ["P", "4h", 0.1123, 0.6121, 0.5]], "relaxed_in": "r²SCAN+rVV10", "starting_structure": "a guess, made by putting other elements into another crystal's structure, and relaxing or resizing it with learned potentials"}, "values": {"host_band_gap_eV": 1.64, "stable_charges": [0, -1], "transition_levels": [{"charges": "0/-1", "above_valence_band_eV": 0.73, "below_conduction_band_eV": 0.91}], "formation_energy_with_fermi_level_at_valence_band_top_eV": {"+1": 3.1, "0": 2.44, "-1": 3.17}, "formation_energy_with_fermi_level_in_mid_gap_eV": 2.35, "growth_for_these_energies": {"favours_the_defect": "most", "chemical_potentials_from_elements_at_0_K_eV": {"C": 0.0, "P": 0.0}, "in_equilibrium_with": ["elemental C", "elemental P"]}, "unpaired_electrons": {"0": 1, "-1": 0}, "capture_of_a_carrier": {"charge_before": 0, "captures": "electron", "zero_phonon_line_eV": 0.91, "relaxation_energy_eV": 0.28, "mean_phonon_energy_meV": 31, "huang_rhys_factor": 8.9, "classical_barrier_to_nonradiative_capture_eV": 0.36, "emission_peak_if_radiative_eV": 0.63, "emission_width_at_300_K_eV": 0.3}}, "ground_state": {"method": "r²SCAN+rVV10", "program": "our DFT code", "energy_above_hull_meV_per_atom": 3, "magnetic_order": "none"}, "notes_on_the_results": {"notes": ["Charges from +1 to −1 were calculated, in a supercell of 72 atoms whose images lie 10.1 Å apart. There, at one mean-value k-point, away from Γ, VASP relaxed ten defect structures with PBEsol, and then, with r²SCAN+rVV10, the best at each charge that the defect held. A relaxation stops, often at its first step in the second functional, once it is predicted to gain under 4 meV more in the first or 8 meV in the second, and that gain is counted. One that runs out of steps may have up to 50 meV left. The size correction (after Kumagai and Oba) uses a static permittivity of 9.5 to 12.1 by axis. Of three sites it is on the one that is lowest at a charge of −1, by 0.16 and 0.20 eV in PBEsol. Its other charges were started only there, and on another site its levels may differ. Of the four sites that P has, only three were calculated.", "Aligned by the mean electrostatic potential, HSE06's valence-band top lies 0.23 eV below r²SCAN+rVV10's, and its conduction-band bottom 0.20 eV above r²SCAN+rVV10's, whose gap is 1.21 eV with the supercell's settings. Unless it is said below, a deep level stays put while those edges move, so its depth changes by that edge's shift.", "At a charge of −1, it has 3 Ge at 1.94 Å, where P had 3 Ge at 2.31 to 2.34 Å, and lies 0.4 Å off the site. At a charge of 0, with one unpaired electron and 63% of the atoms' spin on one C, it has 3 Ge at 1.96 Å, where P had 3 Ge at 2.31 to 2.34 Å, and lies 0.7 Å off the site.", "These energies put the crystal 3 meV per atom above its competing phases of other formulas, which is within the functional's error, so it is taken as level with them, which narrows the chemical potentials' range or fixes them.", "At a charge of 0 the defect can capture an electron from the conduction-band bottom, which frees 0.91 eV. The atoms then move, by 2.0 amu^½ Å in mass-weighted distance, and give 0.28 eV to phonons, so the emission peaks at 0.63 eV. By the forces that set off that motion, the phonons' mean energy is 31 meV, and so the Huang–Rhys factor is 8.9. That makes the band 0.22 eV wide at half its height in the cold, and 0.30 eV at 300 K. The two states' parabolas cross 0.36 eV up, which is the classical barrier to capture without light. Any error in HSE06's gap passes into these energies. Stiff modes rule the phonons' mean energy, so the Huang–Rhys factor is a lower bound. In our tests in GaN, this method's emission peaks were 0.15 to 0.9 eV too low.", "At a charge of +1, where it isn't stable, the last carriers may be the band's own, which only so small a cell holds near the defect. Only the nearest neighbours are listed, so longer bonds may be left out.", "The remaining notes are on the crystal's structure and ground state.", "Learned potentials relaxed some other structures of this formula and put them higher, and DFT didn't calculate them, so one may still be lower."]}, "run_times": {"this_property": ["Our DFT code, r²SCAN single point (24 atoms, 20 k-points): 12 s on 4 vCPUs (AMD EPYC).", "Our DFT code, r²SCAN single point (24 atoms, 84 k-points): 12 s on 16 vCPUs (AMD EPYC).", "Our DFT code, r²SCAN single point with band energies, 2 runs (24 atoms, 20 k-points): 8 s (bands at 14 k-points) and 15 s (bands at 43 k-points) on 16 vCPUs (AMD EPYC).", "Our DFT code, r²SCAN single point with band energies, 2 runs (24 atoms, 20 k-points): 14 s (bands at 7 k-points) and 17 s (bands at 12 k-points) on 4 vCPUs (AMD EPYC).", "Our DFT code, HSE06 single point with band energies (24 atoms, 32 k-points, bands at 3 k-points): 3.4 min on 32 vCPUs (Intel Xeon).", "Our DFT code, r²SCAN single point with band energies (24 atoms, 32 k-points, bands at 4 k-points): 28 s on 4 vCPUs (Intel Xeon).", "Our DFT code, r²SCAN DFPT Γ-point phonons, permittivity and Born charges with their ground state (24 atoms, 60 k-points, further k-points of its own for the field's response): 7.1 min on 16 vCPUs (Intel Xeon).", "pydefect, finite-size charge corrections, 11 runs: 2 to 3 s each on 4 vCPUs (AMD EPYC), summing to 28 s.", "Its runs, timed or not, include those on the perfect crystal, and any on an element, but not those behind its hull of competing phases."]}}